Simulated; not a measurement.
{"property": "XPS core-level shifts at a defect", "host": "monoclinic ZrO₂", "formula": "ZrO2", "space_group": "P2_1/c", "defect": "Sc on a site of Zr next to Sc on a site of Zr", "symbol": "Sc_Zr–Sc_Zr(0)", "charge": 0, "series": ["Core-level shifts of Sc in monoclinic ZrO₂", "Core-level shifts of the host's atoms around a guest on a site of Zr next to Sc on a site of Zr in monoclinic ZrO₂"], "method": "Every value is calculated by DFT, and not measured, in the plane-wave PAW program VASP 6.6.1. The cell has 144 sites, on a lattice from r²SCAN in our DFT code, with one mean-value k-point, a cutoff of 410 eV and the PAW files O, Sc_sv and Zr_sv. The start is the lowest state of this charge in an earlier search of many sites, shapes and spins, in r²SCAN and HSE06. Its relaxation is in the meta-GGA r²SCAN, as a closed shell. That state's bonds, charges and core levels are used to choose at most three atoms, within 5.5 Å of the defect. On that structure, r²SCAN, the screened hybrid HSE06 and the GGA PBEsol give each one's binding energy as the difference of two total energies (ΔSCF), without and with a whole core hole. Its electron leaves the cell, the valence electrons relax, and the atoms and the other core electrons are held. The hole has no spin, and there is no spin–orbit coupling. Such an energy holds a constant of the PAW file, so only its shift is given, from a reference in the same supercell. Our own code aligns each cell with the perfect one by its far atoms' core levels, and takes out the potential of a charged defect's images, as Kumagai and Oba's point charges (Phys. Rev. B 89, 195205) in the crystal's calculated static permittivity. Bader charges are from critic2, with the smooth valence density summed in the whole density's basins, so they can differ from all-electron ones. The warm-ups start from neutral atoms' density, which in a charged cell draws a harmless warning from VASP's mixer (BRMIX).", "definitions": "A positive shift is to a higher binding energy. It's that between two peaks of one sample, with one Fermi level, in the limit of few defects. A defect that moves the Fermi level also moves all the peaks together, which isn't counted. A charged defect's own potential is counted, with no screening by free carriers or by a nearby defect of the other sign. The initial-state part is from the Kohn–Sham core level in the ground state, and the screening part is the rest, which is negative where the electrons screen the hole better than at the reference. The final state is the one that an SCF with a closed shell reached, and there are no satellites, widths or intensities. Few atoms lie beside a dilute defect, so a shift doesn't show that its peak could be seen. A small v is a vacancy.", "lab_check": "This method missed its lab check, whose mark was a mean miss of 25%. On 36 shifts of a host's atom with one or two known bonds changed, r²SCAN's mean miss was 0.63 eV, or 56% of the measured shifts' mean size (59% in HSE06 and 52% in PBEsol). Of the 34 that were measured at 0.3 eV or more, it gave 33 the right sign and 1 almost no shift, but it gave the smaller shift of Si–H in silicon the wrong sign. All are lines of O, C, Si, Ge or As, so no metal's line was checked, and none was measured at a lone defect in a bulk crystal. They are of the same bond at a surface, at an interface or in a film, where its strain, screening and charge differ. Our shift was too large in 13 of the 14 where our defect was charged (mostly O–H), and too small in 15 of the 22 where it was neutral. On 6 shifts between two forms of a guest, mostly in heavily doped or implanted samples, r²SCAN's mean miss was 2.55 eV (89%), with every sign right. Most of that miss is from two shifts in SiO₂ between forms of opposite charge, which it made about 2.5 times too large.", "known_error": "In our tests in r²SCAN, a cell about twice as large moved 35 shifts at 16 charged defects by a mean 0.02 eV (1.5% of their mean size) and at most 0.08, and 12 shifts at 6 neutral ones by a mean 0.04 eV (6%) and at most 0.15, at a deep defect in silicon. A cutoff of 600 eV with harder PAW files for the light elements moved 20 shifts by a mean 0.01 eV (0.7%). Like atoms' core levels in the perfect cells differ by up to 0.04 eV, and mostly by under 0.01, so a shift of under 0.1 eV means little. Searching 61 defects again, with three times the random moves, found a lower state at 7 of their 183 stable charges (4%).", "lines": [{"line": "Sc 2p", "atom": "Sc1", "which": "the defect's own Sc", "neighbours_in_r²SCAN": "7 O at 2.08 to 2.31 Å", "Bader_charge_in_r²SCAN_e": 2.11, "against": "the line of Sc_Zr(-1) in the same crystal", "shift_eV": {"r²SCAN": 0.3, "HSE06": 0.33, "PBEsol": 0.28}, "agreement_between_methods": "The three methods agree on the sign. They span 0.05 eV, or 16% of their mean size.", "parts_in_r²SCAN_eV": {"initial_state": 0.35, "screening": -0.05}, "alignment_and_images_included_in_r²SCAN_eV": 0.1, "reference_sites_in_r²SCAN": [{"neighbours": "7 O at 2.07 to 2.33 Å", "Bader_charge_e": 2.11}]}, {"line": "Sc 2p", "atom": "Sc2", "which": "the defect's own Sc", "neighbours_in_r²SCAN": "7 O at 2.08 to 2.25 Å", "Bader_charge_in_r²SCAN_e": 2.08, "against": "the line of Sc_Zr(-1) in the same crystal", "shift_eV": {"r²SCAN": 0.18, "HSE06": 0.24, "PBEsol": 0.15}, "agreement_between_methods": "The three methods agree on the sign. They span 0.09 eV, or 47% of their mean size.", "parts_in_r²SCAN_eV": {"initial_state": 0.22, "screening": -0.04}, "alignment_and_images_included_in_r²SCAN_eV": 0.1, "reference_sites_in_r²SCAN": [{"neighbours": "7 O at 2.07 to 2.33 Å", "Bader_charge_e": 2.11}]}, {"line": "O 1s", "atom": "O6", "which": "the O whose bonds the defect changes most, or one of several such, which is on or near a site of its own, 2.1 Å from the nearest part of the defect", "neighbours_in_r²SCAN": "1 O at 1.48 Å and 2 Sc at 2.10 to 2.26 Å", "Bader_charge_in_r²SCAN_e": -0.7, "against": "the line of O on the same kind of site in the perfect crystal", "shift_eV": {"r²SCAN": 2.28, "HSE06": 2.41, "PBEsol": 2.13}, "shift_from_the_mean_line_of_all_its_sites_eV": {"r²SCAN": 2.05, "HSE06": 2.17, "PBEsol": 1.9}, "agreement_between_methods": "The three methods agree on the sign. They span 0.28 eV, or 12% of their mean size.", "parts_in_r²SCAN_eV": {"initial_state": 2.07, "screening": 0.21}, "alignment_and_images_included_in_r²SCAN_eV": -0.13, "reference_sites_in_r²SCAN": [{"share": 0.5, "neighbours": "4 Zr at 2.15 to 2.27 Å", "Bader_charge_e": -1.36, "shift_from_the_mean_eV": 0.22}, {"is_this_atom's": true, "share": 0.5, "neighbours": "3 Zr at 2.05 to 2.16 Å", "Bader_charge_e": -1.3, "shift_from_the_mean_eV": -0.22}]}], "structure_in_r²SCAN": {"shape": "One Sc lies on a 7-fold site of Zr, with 7 O at 2.08 to 2.31 Å. One Sc lies on a 7-fold site of Zr, with 7 O at 2.08 to 2.25 Å. Those two atoms are 4.17 Å apart. Of the host's other atoms, these have drawn together: O–O from 2.80 to 1.48 Å. Of the host's other atoms, these have drawn apart: O–Zr from 2.16 to 3.13 Å.", "largest_force_eV_per_Å": 0.03, "triplet_above_the_closed_shell_at_this_structure_and_k_point_eV": 3.37, "nearest_and_most_shifted_atoms": {"columns": "atom, x, y and z (Å from the defect's middle), Bader charge (e), and initial-state shift (eV; O 1s, Sc 2p and Zr 3d) from its own site in the perfect crystal, or for one of the defect's own atoms from its reference", "rows": ["Sc1 1.536 -1.400 -0.165 +2.11 +0.35", "Sc2 -1.536 1.400 0.165 +2.08 +0.22", "O3 -2.155 2.773 -1.267 -1.35 -0.11", "O4 0.321 -2.966 0.462 -1.28 -0.35", "O5 0.285 2.368 0.483 -1.30 -0.17", "O6 -0.362 -0.322 0.405 -0.70 +2.07", "O7 -2.558 2.805 1.396 -1.35 +0.02", "O8 2.219 0.134 1.169 -1.34 -0.21", "O9 0.646 -1.949 -2.038 -1.31 -0.01", "O10 3.055 -2.497 -1.246 -1.36 -0.18", "O11 2.640 -2.445 1.410 -1.35 -0.15", "O12 -3.011 0.121 1.210 -1.36 -0.14", "O13 -2.423 0.170 -1.462 -1.37 +0.10", "O14 -0.438 0.262 1.764 -0.76 +2.54", "O15 2.569 0.199 -1.465 -1.35 -0.16", "Zr16 -3.706 3.861 -0.257 +2.66 -0.03", "Zr17 -1.934 -1.001 2.782 +2.67 +0.22", "O18 -1.023 -0.114 4.502 -1.31 +0.18", "O19 -1.706 -2.439 -3.896 -1.34 +0.25"]}, "references": {"Sc_Zr(-1)": "One Sc lies on a 7-fold site of Zr, with 7 O at 2.07 to 2.33 Å."}, "primitive_cell_Å": ["5.1534 0.0000 -0.0098", "0.0000 5.2249 0.0000", "-0.8617 0.0000 5.2606"], "supercell_matrix": [[-1, -2, -1], [1, -2, 1], [-2, 1, 1]], "nearest_image_Å": 12.5}, "run_times": ["r²SCAN relaxation in VASP, with core levels and a triplet's single point, 2 runs (144 atoms): 731 to 1,331 s each on 16 vCPUs (AMD EPYC, Intel Xeon).", "r²SCAN relaxation of the perfect cell in VASP, with core levels and Bader charges (144 atoms): 405 s on 16 vCPUs (AMD EPYC).", "r²SCAN single point in VASP, and its Bader charges in critic2, 3 runs (144 atoms): 242 to 312 s each on 16 vCPUs (AMD EPYC, Intel Xeon).", "r²SCAN single points without a core hole and with each, in VASP, from a semilocal warm-up, 3 runs (144 atoms): 495 to 2,328 s each on 16 vCPUs (AMD EPYC).", "HSE06 single point without a core hole, in VASP, from a semilocal warm-up, 3 runs (144 atoms): 966 to 1,444 s each on 16 vCPUs (AMD EPYC).", "HSE06 single point with a core hole, in VASP, from a semilocal warm-up, 6 runs (144 atoms): 1,123 to 1,271 s each on 16 vCPUs (AMD EPYC, Intel Xeon).", "PBEsol single points without a core hole and with each, in VASP, from a semilocal warm-up, 3 runs (144 atoms): 523 to 1,663 s each on 16 vCPUs (AMD EPYC).", "PBEsol single point without a core hole, in VASP, from a semilocal warm-up (144 atoms): 140 s on 16 vCPUs (AMD EPYC)."]}